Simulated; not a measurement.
{"formula": "CrO(OH)", "space_group": "Pmn2_1", "property": "altermagnetism and spin splitting", "method": {"name": "r²SCAN+U (U = 1 eV on Cr)", "program": "dft", "known_error": "Its classing of a given order agreed with a second analysis for all 137 antiferromagnets in our tests, so it is as sure as the calculated order and structure."}, "notes": ["These values belong to the calculated collinear order, which may well not be the real one, and another order would have others.", "The remaining notes are on the crystal's structure and ground state.", "In our tests on oxides, the gap in r²SCAN with a U missed measured ones by 0.5 eV on average, and was about as often too wide as too narrow.", "r²SCAN+U can choose the wrong magnetic order, or give one to a crystal that really has none."], "values": {"is_altermagnet": false, "largest_spin_moment_within_a_sphere_μB": 2.41, "best_other_order_less_best_altermagnet_meV_per_magnetic_atom": -19}, "structure": {"cell": {"a": 2.957, "b": 4.338, "c": 4.88}, "sites": [["Cr", "2a", 0, 0.2344, 0], ["O", "2a", 0, 0.4886, 0.3544], ["O", "2a", 0, 1.0114, 0.65], ["H", "2a", 0, 0.2982, 0.4809]], "relaxed_in": "r²SCAN+U (U = 1 eV on Cr)", "starting_structure": "a measured one from the Crystallography Open Database"}, "ground_state": {"method": "r²SCAN+U", "program": "dft", "energy_above_hull_meV_per_atom": 0, "magnetic_order": "antiferromagnetic"}, "notes_on_the_results": {"notes": ["In the calculated order, spins are opposed in all of the Cr–Cr pairs at 2.96 Å and in half at 3.50 Å. The real crystal's pattern can be another.", "It isn't an altermagnet, since a translation takes one spin's atoms to the other's, which makes the two spins' bands the same at every k-point. Of the orders that were searched, the best altermagnet lies 19 meV per Cr higher. That compares the best order of each sort on the structure and k-points of the search's rougher runs, and so leaves out what each gains by relaxing."]}}